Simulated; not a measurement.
{"formula": "Sr4AsNTe", "space_group": "Cmcm", "property": "Seebeck coefficient against doping and temperature", "of": {"carriers": "electrons"}, "method": {"name": "Boltzmann equation at a constant relaxation time, on HSE06's bands with spin–orbit coupling, as our own script fitted them to its levels and r²SCAN's", "program": "The DFT code and BoltzTraP2 26.3.1", "known_error": "In our tests on 16 doped crystals with gaps under 1 eV in r²SCAN, it missed 66 measured coefficients by 20 μV/K in the median, and nine in ten by under 70. Our checks add no k-points between the lines that a note describes, so a value can occasionally be off by several times what they show, above all where many bands cross near an edge, as in a supercell."}, "notes": ["Each mass is that of one parabolic band with as many electrons and the same conductivity or Seebeck coefficient.", "The values without an axis are for grains of all orientations side by side.", "While one sign of carrier conducts, the coefficient depends on how the relaxation time changes with energy, and not on its length. The second set of values has scattering in proportion to the density of states, which in doped crystals missed measurements by more, nearly always falling short, and sometimes had the wrong sign.", "Doping only moves the Fermi level in the static crystal's bands, which is crude at 10²¹ per cm³. Phonon drag and polarons are left out, and whether the crystal can be so doped or so heated isn't calculated.", "The remaining notes are on the crystal's structure and ground state.", "Without spin–orbit coupling, a narrow gap in r²SCAN+rVV10 of a compound of Sb, Te, Hg or Tl can be too wide as well as too narrow."], "caution": "Some of these results are doubtful; see the notes after them.", "values": {"net_doping_per_cm3": [1e+18, 1e+19, 1e+20, 1e+21], "seebeck_coefficient_microvolt_per_K": {"300 K": [-364, -178, -55, null], "600 K": [-457, -264, -99, null], "900 K": [-510, -316, -140, null]}, "seebeck_coefficient_with_scattering_by_density_of_states_microvolt_per_K": {"300 K": [-317, -134, -33, null], "600 K": [-404, -212, -58, null], "900 K": [-454, -259, -84, null]}, "seebeck_coefficient_by_axis_microvolt_per_K": {"a": {"300 K": [-363, -177, -55, null], "600 K": [-456, -263, -99, null], "900 K": [-510, -316, -140, null]}, "b": {"300 K": [-367, -181, -58, null], "600 K": [-461, -267, -100, null], "900 K": [-510, -316, -133, null]}, "c": {"300 K": [-364, -178, -55, null], "600 K": [-457, -263, -99, null], "900 K": [-511, -317, -141, null]}}, "conductivity_over_relaxation_time_1e18_per_ohm_m_s": {"300 K": [0.083, 0.81, 7.3, null], "600 K": [0.077, 0.76, 6.9, null], "900 K": [0.072, 0.71, 6.4, null]}, "conductivity_over_relaxation_time_by_axis_1e18_per_ohm_m_s": {"a": {"300 K": [0.11, 1.1, 9.3, null], "600 K": [0.1, 0.98, 8.9, null], "900 K": [0.092, 0.91, 8.2, null]}, "b": {"300 K": [0.034, 0.34, 3.2, null], "600 K": [0.033, 0.33, 3.1, null], "900 K": [0.031, 0.3, 2.8, null]}, "c": {"300 K": [0.11, 1.0, 9.3, null], "600 K": [0.099, 0.98, 8.8, null], "900 K": [0.092, 0.91, 8.2, null]}}, "undoped_seebeck_coefficient_microvolt_per_K": {"600 K": -245, "900 K": -172}, "undoped_seebeck_coefficient_with_scattering_by_density_of_states_microvolt_per_K": {"600 K": -723, "900 K": -536}, "undoped_seebeck_coefficient_by_axis_microvolt_per_K": {"a": {"600 K": -223, "900 K": -152}, "b": {"600 K": -378, "900 K": -332}, "c": {"600 K": -227, "900 K": -146}}, "undoped_conductivity_over_relaxation_time_1e18_per_ohm_m_s": {"600 K": 6.5e-05, "900 K": 0.0048}, "undoped_conductivity_over_relaxation_time_by_axis_1e18_per_ohm_m_s": {"a": {"600 K": 8.5e-05, "900 K": 0.0063}, "b": {"600 K": 2.6e-05, "900 K": 0.0018}, "c": {"600 K": 8.4e-05, "900 K": 0.0063}}, "undoped_carriers_of_each_sign_per_cm3": {"600 K": 530000000000000.0, "900 K": 4.3e+16}, "fermi_level_above_the_conduction_band_bottom_eV": {"300 K": [-0.04, 0.03, 0.19, null], "600 K": [-0.15, -0.02, 0.18, null], "900 K": [-0.27, -0.08, 0.15, null]}, "conductivity_mass_in_electron_masses": {"300 K": [0.34, 0.35, 0.39, null], "600 K": [0.37, 0.37, 0.41, null], "900 K": [0.39, 0.4, 0.44, null]}, "seebeck_mass_in_electron_masses": {"300 K": [0.36, 0.37, 0.4, null], "600 K": [0.38, 0.38, 0.38, null], "900 K": [0.39, 0.39, 0.4, null]}, "highest_power_factor_over_relaxation_time_1e10_W_per_m_K2_s": {"300 K": 2.7, "600 K": 7.4, "900 K": 16}, "doping_at_that_power_factor_per_cm3": {"300 K": 2e+19, "600 K": 5e+19, "900 K": 6e+20}, "seebeck_coefficient_at_that_power_factor_microvolt_per_K": {"300 K": -131, "600 K": -140, "900 K": -76}, "with_a_coefficient_of_at_least_100_microvolt_per_K": {"highest_power_factor_over_relaxation_time_1e10_W_per_m_K2_s": {"900 K": 13}, "doping_at_that_power_factor_per_cm3": {"900 K": 9e+19}, "seebeck_coefficient_at_that_power_factor_microvolt_per_K": {"900 K": -147}}, "gap_of_these_bands_eV": 1.13}, "structure": {"cell": {"a": 7.087, "b": 16.415, "c": 7.089}, "sites": [["Sr", "4c", 0, 0.0802, 0.25], ["Sr", "4c", 0, 0.4059, 0.25], ["Sr", "8d", 0.25, 0.25, 0], ["As", "4c", 0, 0.8861, 0.25], ["N", "4c", 0, 0.2529, 0.25], ["Te", "4c", 0, 0.6067, 0.25]], "relaxed_in": "r²SCAN+rVV10", "starting_structure": "a calculated one from the Alexandria database"}, "ground_state": {"method": "r²SCAN+rVV10", "program": "dft", "energy_above_hull_meV_per_atom": 13, "magnetic_order": "none"}, "notes_on_the_results": {"notes": ["The bands are r²SCAN's, corrected by a fit to HSE06's own levels at 48 k-points. Near the edges the fit misses a point that is left out of it by about 8 meV, on average.", "The bands have a gap of 1.13 eV, against a gap of 0.67 eV in r²SCAN with spin–orbit coupling.", "Within 0.3 eV of their bottom, the conduction bands have minima at the zone-boundary point k = (0, 1, 0) (one valley). Here k is in the reciprocal axes of the conventional cell. Valleys with a barrier of under 15 meV between them count as one. Where two bands cross, the interpolation can make the crossing look like a valley.", "The sums count the calculated bands' states within 1.2 eV of the band edges, with BoltzTraP2's limit on the Fermi function's argument (fd._FD_XMAX) set to 60. For the second set, our script finds the mean squared velocity at each energy in bins of 0.005 meV, on up to eight randomly shifted k-meshes.", "BoltzTraP2 interpolated the bands from 242 k-points that symmetry leaves distinct, and misses further points near the edges by about 1 meV. The crystal's lattice planes lie up to 8.2 Å apart, so each k-point near a band edge was put on a line of 16 across the zone, at right angles to those planes. As a check, the sums were repeated with lines of half as many, and with a Fourier series that is smoother from one line to the next, each time with other random shifts. That changes the given tables of Seebeck coefficients and conductivities by 1% or less, with a coefficient's size taken as at least 86 μV/K and at most 500.", "The undoped values hang on the gap, and the coefficient above all on the assumption that electrons and holes have the same relaxation time. At 600 and 900 K they hold only for a perfect crystal, since a real one's defects can outnumber so few carriers. At 300 K so few carriers cross the gap that they aren't given.", "A null Seebeck coefficient at one doping is where the Fermi level would lie over 0.5 eV beyond the gap, which wasn't calculated.", "The highest power factor is sought among the dopings of 10¹⁷ to 10²¹ per cm³ that give the coefficient the carriers' own sign, and leave the Fermi level within 0.5 eV of the gap. At 900 K it is still rising at one of those limits. At 900 K its coefficient is under 100 μV/K in size, so the carriers' own conduction of heat would leave a poor thermoelectric."]}, "run_times": {"this_property": ["r²SCAN single point, 2 runs (14 atoms): 10 s (36 k-points) and 21 s (120 k-points) on 4 vCPUs (AMD EPYC).", "r²SCAN single point with band energies (14 atoms, 75 k-points, bands at 62 k-points): 12 s on 16 vCPUs (AMD EPYC).", "r²SCAN single point with band energies (14 atoms, 75 k-points, bands at 8 k-points): 20 s on 4 vCPUs (AMD EPYC).", "r²SCAN+SOC single point with band energies, 4 runs (14 atoms, 48 k-points): from 17 s (bands at 6 k-points) to 52 s (bands at 72 k-points) on 16 vCPUs (AMD EPYC), summing to 2.5 min.", "Gaussian-process model of a hybrid's correction to the bands, 4 runs: 1 to 2 s each on 4 vCPUs (Intel Xeon), summing to 5 s.", "HSE06+SOC single point with band energies, 4 runs (14 atoms, 15 k-points, light settings): from 71 s (bands at 12 k-points) to 79 s (bands at 9 k-points) on 32 vCPUs, summing to 4.9 min.", "r²SCAN+SOC single point with band energies, 2 runs (14 atoms, 48 k-points, bands at 64 k-points): 1.7 to 2.9 min each on 16 vCPUs (Intel Xeon).", "BoltzTraP2, band interpolation and Boltzmann transport, 3 runs (14 atoms, 10 bands): from 8 s (242 irreducible k-points) to 11 s (178 irreducible k-points) on 4 vCPUs (AMD EPYC), summing to 28 s.", "BoltzTraP2, band interpolation and search for valleys (14 atoms, 10 bands, 120 irreducible k-points): 2 s on 4 vCPUs (AMD EPYC).", "Together these used 4.7 vCPU-hours."]}}